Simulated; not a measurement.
{"formula": "BeS", "space_group": "F-43m", "property": "an insulator's quasiparticle gap, as photoemission measures it", "method": {"name": "G₀W₀, starting from the crystal as relaxed in r²SCAN", "program": "dft", "settings": {"start": "PBE"}, "as_run": ["G₀W₀ from PBE, by the DFT code, on the structure that r²SCAN relaxed in the DFT code, with the screening's full dependence on frequency and without spin–orbit coupling or phonons."], "by_quantity": ["band gap, least direct gap: G₀W₀ from PBE"], "in_general": "One step of many-body perturbation theory corrects a starting functional's band edges for screened exchange and correlation. Excitons, phonons and spin–orbit coupling, which usually lower absorption edges, are left out. Started from r²SCAN it averaged 0.1 eV above 24 simple solids' measured gaps, and started from HSE06 0.3, scattering by 0.2. From r²SCAN, shallow filled d levels left gaps too narrow, by 1.4 eV in CuCl and 0.5 in ZnO, probably partly because our basis is incomplete. The DFT code calculates the quasiparticle levels. Our own scripts extrapolate them in plane waves and k-points, interpolate the corrections onto the crystal's denser bands, and for heavy atoms may estimate spin–orbit coupling from its effect in r²SCAN.", "caveats": ["One step of GW depends on its start. From PBE it usually leaves gaps too narrow, most with shallow filled d levels, or where it more than doubles PBE's gap."]}, "notes": ["G₀W₀ from PBE, by the DFT code, on the structure that r²SCAN relaxed in the DFT code, with the screening's full dependence on frequency and without spin–orbit coupling or phonons."], "structure": {"cell": {"a": 4.869}, "sites": [["Be", "4a", 0, 0, 0], ["S", "4c", 0.25, 0.25, 0.25]], "relaxed_in": "r²SCAN", "starting_structure": "a measured one from the Crystallography Open Database"}, "values": {"band_gap_by_G₀W₀_from_PBE_in_eV": 4.65, "least_direct_gap_by_G₀W₀_from_PBE_in_eV": 7.3, "excess_of_the_least_direct_gap_over_the_band_gap_by_G₀W₀_from_PBE_in_eV": 2.65}, "notes_on_the_results": {"notes": ["Band gap by G₀W₀: 4.65 eV, indirect, from Γ to X. The least direct gap is 7.30 eV, at a point near k = (0.1, 0.04, 0.01). Here k is in the reciprocal axes of the conventional cell.", "In PBE, G₀W₀'s two edge states lie 3.13 eV apart. With bare exact exchange in place of PBE's exchange and correlation they would lie 10.1 eV apart, so screening takes back 5.4 eV. The quasiparticles' weights Z are 0.79 at the top and 0.82 at the bottom.", "Convergence: 216 k-points, with the screening and the empty bands cut off at 100 eV, give an unconverged 4.33 eV. Extrapolating the mesh, from 64 and 216 points, changes that by +0.03 eV. Extrapolating the basis, by runs with harder PAW files and cutoffs of up to 600 eV on a coarser mesh, changes it by +0.29 eV. The numerical error is about ±0.06 eV, mostly from the basis."], "on_the_method": {"caveats": ["The numerical error is about ±0.06 eV, mostly from the basis."], "uncertainty_of_the_calculation": {"band gap": "0.06 eV"}}}, "run_times": {"this_calculation": ["G₀W₀@PBE quasiparticle energies with their ground state, 6 runs (2 atoms): from 1 s (16 k-points, 70 bands, 100 eV screening cutoff) to 45 s (16 k-points, 968 bands, 600 eV screening cutoff) on 4 vCPUs, summing to 1.8 min.", "r²SCAN single point with band energies (2 atoms, 7×7×7 k-mesh, bands at 13 k-points): 1 s on 4 vCPUs (AMD EPYC).", "Together these used 7.1 vCPU-minutes."]}}